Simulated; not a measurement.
{"film": "amorphous In₂O₃", "defect": "one added H", "method": "Plane-wave PAW DFT in VASP 6.6.1, with the potentials In_d, Ga_d_GW, Zn, O and H, at 450 eV, in a periodic amorphous cell of about 72 metal atoms, made self-consistent at the one k-point (¼, ¼, ¼). Each run begins with a rough one in PBEsol, which in a charged cell gives a BRMIX warning, as it starts from neutral atoms. Every run is a single point at a structure that r²SCAN relaxed in our DFT code, in a cell that a learned potential had quenched. A defect's structure is a minimum from a search about one site. It needn't be the lowest there, nor its charge the stable one. The cell has one defect for about 100 O, and a uniform background cancels any charge. Its O are matched to the perfect film's by the least movement, which also names any vacant site, and a distance from the defect is from the nearest of that site and its H. r²SCAN and LAK are meta-GGAs, and HSE06 is a screened hybrid. A shift is a core electron's binding energy, as XPS sees it, less its element's mean in the perfect cell. An initial-state shift has no hole, and is that of the depth of r²SCAN's 1s level, for the metals too. A shift with the hole comes from the cost in total energy of taking an electron from one atom's O 1s, In 3d, Ga 2p or Zn 2p shell and out of the cell, while the valence electrons relax, without spin, and the atoms and the other core electrons are held. That cost less the 1s level's depth is set against its mean over eight O, or two atoms of that metal, drawn at random from the perfect cell, and the difference is added to the initial-state shift. A defect's cell is aligned with the perfect one on the levels of the half of the atoms that lie furthest from the defect. The atoms described are any hydroxyl's O, the nearest metal to any H on metal and, where electrons are trapped, the nearby metal or pair of metals whose spheres gain most s electrons in r²SCAN. Beside an H, those must also match the metals that hold the electrons in our DFT code. If that leaves no O or no metal, the most changed one is added, which is that within 4 Å whose 1s level the defect moves most, up or down. In, Ga and Zn count as bonded to O within 2.65, 2.35 and 2.5 Å, and to H within 2.45, 2.2 and 2.25, and H to O within 1.3.", "film's_making": "The film is modelled by 7 cubic, periodic and stoichiometric cells of 180 atoms, with no surface and no hydrogen of their own. A learned potential cooled each from a melt, at 30 K/ps from 1,900 to 700 K, at no pressure. Most compositions were cooled more slowly, but those like this one then tend to crystallise. 5 more of this film's cells were dropped for beginning to crystallise. r²SCAN relaxed the cells to zero pressure, though a cube keeps a shear stress of about 1 GPa, and aged them: it put a vacancy (neutral, and +2) or a proton at each O, or a hydride beside each metal atom, relaxed, undid that and relaxed again, and kept any form that was over 0.04 eV lower with no O–O or metal–metal bond. A wider search can still find lower ones. A sputtered or ALD film isn't made so, and its structure may differ.", "known_errors": "An initial-state shift can have the wrong sign beside a defect: in our first 450 or so defects, r²SCAN's hole added 0.4 to 1.0 eV at a hydroxyl, and took 0.3 to 1.0 eV from a metal with trapped electrons, 0.2 ± 0.1 from a hydride's metal and 0.1 ± 0.2 from an O beside a vacancy. Beside a charged defect that was alone, with no free carriers, the shifts would be roughly 0.2 eV higher for each positive charge and lower for each negative one, which can be 100% of them, and that isn't added. The few drawn atoms leave the zero of the shifts with a hole unsure by about 0.04 eV, or 8% of a shift of 0.5 eV. In five defects' cells, a cutoff of 600 eV or four k-points moved r²SCAN's shifts by at most 0.01 eV, or 2% of their mean size. Between gases, such shifts were within about 5% of those of PySCF with all electrons, though each metal had only two or three gases. No larger cell was tried, and no second code has repeated a film.", "lab_check": "Against hydroxyls' measured O 1s shifts in eight crystalline hydroxides and oxyhydroxides, r²SCAN's were 14% (0.16 eV) off on average, mostly too small, which passes our bar of 25%. LAK's and HSE06's were 12% off. In amorphous InGaZnO₄, ZnGa₂O₄ and ZnAl₂O₄, seven separations of O 1s from a metal's line, less the same in that metal's own oxide, were 92% (0.23 eV) off in r²SCAN, which misses that bar, though the sources themselves scatter by 0.1 to 0.3 eV. The shifts of metal–metal bonds in GaSe and InSe had the right sign and were 33% too small, but are too few for a test. No shift at a vacancy or a hydride was checked.", "series": "XPS shifts: added H atoms in amorphous In₂O₃", "cell": {"name": "cell 5, site 153", "atoms_with_no_defect": "In72 O108", "side_Å": 13.43, "film's_density_g/cm³": 6.77}, "charge": "+1", "hydrogen_is": "a hydroxyl", "atoms_within_4_Å_of_the_defect_or_described_below,_by_their_numbers_in_this_cell,_xyz_in_Å": "H 180: 0.00 0.00 0.00; O 153: -0.13 -0.71 0.66; O 179: 1.01 1.61 0.04; In 20: 1.39 0.57 1.84; O 82: 1.98 -1.15 -0.99; In 3: 0.11 -2.45 -1.03; In 63: -2.22 -1.36 0.70; O 106: -1.69 -1.41 -1.70; In 71: -0.68 2.70 0.53; In 40: 2.23 0.96 -1.48; O 178: -0.18 1.92 2.43; O 84: 0.71 0.84 -2.92; O 81: -3.32 0.31 -0.06; O 88: -1.17 -3.24 0.55; O 113: -1.62 2.81 -1.32; O 141: -1.89 -1.14 2.88; In 53: -0.68 -0.74 -3.55; O 104: 3.24 -0.56 1.81; In 21: 2.82 -2.41 0.88; O 132: 1.08 -0.58 3.67; In 36: -3.25 1.38 -1.85", "atoms": [{"line": "O 1s of atom 153", "is": "a hydroxyl's O", "neighbours_(and_how_many_O_each_metal_has)": "In at 2.19 Å (6 O), In at 2.32 Å (6 O), In at 2.43 Å (7 O); H at 0.976 Å", "from_the_defect_Å": 0.98, "in_the_perfect_film": "In at 2.17 Å (6 O), In at 2.18 Å (6 O), In at 2.29 Å (6 O), In at 2.37 Å (6 O)", "moved_from_there_Å": 0.56, "initial-state_shift_in_r²SCAN_eV": 0.65, "of_which_the_change_from_the_perfect_film_eV": 1.1, "shift_with_the_hole_eV": {"r²SCAN": 1.38, "LAK": 1.54, "HSE06": 1.37}}, {"line": "In 3d of atom 20", "is": "the most changed metal within 4 Å", "neighbours": "O at 2.11, 2.15, 2.16, 2.17, 2.18 and 2.32 Å; nearest metal In at 2.95 Å", "from_the_defect_Å": 2.38, "in_the_perfect_film": "O at 2.09, 2.17, 2.17, 2.21, 2.22 and 2.23 Å; nearest metal In at 3.00 Å", "moved_from_there_Å": 0.11, "initial-state_shift_in_r²SCAN_eV": -0.15, "of_which_the_change_from_the_perfect_film_eV": 0.34, "shift_with_the_hole_eV": {"r²SCAN": -0.09, "LAK": -0.11, "HSE06": -0.1}}], "other_atoms_within_4_Å": {"columns": "the atom (and its neighbours), its distance from the defect in Å, its initial-state shift in r²SCAN, and the change in that from the perfect film, in eV", "rows": ["O 179 (In3) 1.90 -0.23 0.29", "O 82 (In4) 2.50 0.02 0.04", "In 3 (7 O, was 6 O) 2.66 0.24 0.12", "In 63 (6 O) 2.69 0.26 -0.11", "O 106 (In4) 2.78 -0.25 -0.06", "In 71 (5 O) 2.83 -0.28 0.14", "In 40 (5 O) 2.84 -0.27 0.17", "O 178 (In4) 3.10 0.16 0.17", "O 84 (In4) 3.12 0.30 0.03", "O 81 (In3) 3.33 0.12 -0.01", "O 88 (In3, was In4) 3.48 -0.28 0.11", "O 113 (In4) 3.50 0.50 0.05", "O 141 (In3, was In4) 3.63 0.03 0.02", "In 53 (6 O) 3.68 0.26 -0.01", "O 104 (In4) 3.76 0.07 0.13", "In 21 (6 O) 3.81 -0.05 0.06", "O 132 (In4) 3.87 -0.41 0.27", "In 36 (5 O) 3.99 0.34 0.01"]}, "initial-state_shifts_in_r²SCAN_of_the_cell's_107_O_other_than_a_hydroxyl's": {"mean_change_from_the_perfect_film_of_the_11_within_4_Å_eV": 0.1, "greatest_eV": {"here": 0.7, "at_the_same_sites_in_the_perfect_film": 0.71}, "number_over_+0.8_eV": {"here": 0, "at_the_same_sites_in_the_perfect_film": 0}}, "rough_addition_to_the_shifts_beside_the_defect_if_it_were_alone,_with_no_background_or_free_carriers,_as_a_point_charge_in_the_film's_calculated_static_permittivity_eV": 0.16, "mean_seconds_for_one_hole_on_16_vCPUs,_with_the_last_two_starting_from_r²SCAN's_orbitals": {"the start in PBEsol": 264, "r²SCAN": 468, "LAK": 767, "HSE06": 2523}, "run_times": ["r²SCAN ground state, with core levels and field gradients, in VASP, 2 runs (180 to 181 atoms): 841 to 911 s each on 16 vCPUs (AMD EPYC).", "single points with a core hole in r²SCAN, then LAK, then HSE06, in VASP, 2 runs (181 atoms): 3,503 to 4,543 s each on 16 vCPUs (Intel Xeon).", "LAK ground state, with core levels and field gradients, in VASP (181 atoms): 690 s on 16 vCPUs (Intel Xeon).", "HSE06 ground state, with core levels and field gradients, in VASP (181 atoms): 2,753 s on 16 vCPUs (AMD EPYC)."]}